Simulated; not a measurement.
{"material": "amorphous SiO₂/largely crystalline HfO₂ with an oxide layer of 75% La and 25% Ba", "family": "dipole layers between amorphous silica and largely crystalline hafnia", "design": {"dopant": "La", "codopant": "Ba", "share": 25}, "added_cations_1e14_per_cm2": {"Ba": 1.81, "La": 5.44}, "method": "Learned potentials made this structure. NEP89 quenched the two films, and PET-MAD relaxed them, and then, with every mass set to 25 u, melted the middle of the stack at 5000 K, held it at 3200 K for 4.5 ps, cooled it to 1400 K in 9 ps and then to 100 K, and relaxed it. r²SCAN at 500 eV (PAW, Γ point, dipole correction) then relaxed it for up to 12 steps, towards 0.12 eV/Å. Atoms tagged 0 stayed where the potentials put them, and those tagged 2 moved as one body. The undoped stacks' and crystalline oxides' values were calculated beforehand in the DFT code, with the same PAW files. A threshold shift is the vacuum step of a blank, which is the same stack with a layer of HfO₂, less this stack's.", "check_against_measurements": "This method missed its check: for six elements, differences between mean shifts were 0.32 V off, where 0.25 was allowed and predicting no change gives 0.44. That supports a large change's direction, and not its size. The other quantities are unchecked. No measured shift was compared for Ba.", "limits": "There is no silicon channel, gate metal or fixed charge, and the layer was put at the interface by hand. The potentials have no explicit long-range electrostatics. PET-MAD's energies favour large dipoles more than r²SCAN's do, so it probably exaggerates differences between layers. The slab's free faces can set its gap. The melt's height is fixed by an assumed volume for each oxide, which the added thickness mostly repeats.", "note": "This is one small glass. Its step scatters from glass to glass by 0.6 to 1.2 V, depending on the layer, so only the mean of many is a prediction. A state's shares are as the DFT code divides it among the atoms, and another division would give other shares.", "zero_of_the_shifts": "The blank only adds HfO₂ to HfO₂, which should shift nothing, yet its vacuum step lies 0.26 ± 0.05 V from that of the stack with no layer, for an unknown cause. So the zero of these shifts is unsure by about that much, and those from the blank were mostly more negative than the measured ones.", "threshold_shift_of_all_cells_V": {"mean": -0.888, "standard_error": 0.074, "cells": 128, "mean_from_the_stack_with_no_layer": -0.624}, "r2SCAN": {"vacuum_step_hafnia_less_silica_eV": -1.064, "slab_gap_eV": 4.257, "highest_filled_state_shares": {"O": 0.95, "Si": 0.0, "Hf": 0.03, "La": 0.01, "Ba": 0.0}, "lowest_empty_state_shares": {"O": 0.28, "Si": 0.0, "Hf": 0.34, "La": 0.38, "Ba": 0.0}, "threshold_shift_V": -0.354, "largest_force_left_eV_per_angstrom": 0.411, "dopants": {"Ba": {"effective_coordination_number": 8.44, "oxygen_bond_angstrom": 2.862, "share_of_its_oxygens_on_Si": 0.28, "share_of_its_oxygens_on_Hf": 0.83}, "La": {"effective_coordination_number": 4.89, "oxygen_bond_angstrom": 2.41, "share_of_its_oxygens_on_Si": 0.6, "share_of_its_oxygens_on_Hf": 0.48}}, "Si_O_Si_bridges": 40, "oxygens_on_one_Si": 16, "O_O_bonds": 0}, "structure_from_the_learned_potentials": {"cell_angstrom": [10.5, 10.5, 30.0], "elements": "O O O O O O Si O O O O O Si Si O O Si O O Si O O Si Si O O O Si O Si Si O O O O O Si O O O Si O O Si Si Si O Si Si Si Si Si O O Si Si O O O O O Si O O Si O O O O O O O Hf O Hf Hf O Hf Hf Hf O Hf O O O O O O O Hf Hf O Hf Hf O O O O Hf O O O Hf O O O O Hf O O O O O Hf O O O Hf Hf Hf O Hf O O O Hf Hf O O O O O O O O O O Hf Hf O O O Hf O O O O O O La O O La La O La La Ba O Ba O O La", "tags": "1101110100001111010000111111010101100110101000101111100111111001100000012111212122221221212121112122112121121112211121111222212211221222212111221111111111111111111", "positions_angstrom": [[7.895, 6.284, 11.395], [10.496, 7.072, 18.762], [5.738, 10.232, 6.563], [6.358, 9.608, 12.695], [2.529, 5.29, 10.204], [4.513, 2.19, 10.323], [6.43, 6.566, 7.792], [8.533, 10.383, 14.07], [1.25, 0.537, 7.676], [0.655, 1.933, 5.556], [3.642, 8.702, 7.001], [6.142, 5.999, 9.313], [4.821, 2.809, 11.8], [6.407, 6.568, 10.806], [10.027, 1.285, 9.333], [6.066, 0.146, 10.294], [0.728, 7.141, 8.192], [1.884, 2.049, 9.979], [9.621, 7.134, 5.646], [8.644, 1.46, 8.531], [10.139, 5.967, 7.95], [3.02, 0.403, 5.883], [5.764, 9.036, 14.06], [0.756, 7.22, 15.462], [6.493, 8.156, 10.524], [8.938, 3.939, 11.489], [2.374, 0.684, 13.417], [8.89, 0.317, 12.563], [0.461, 9.756, 5.451], [6.852, 9.536, 11.16], [0.999, 1.764, 8.713], [5.772, 7.466, 14.307], [2.16, 6.698, 7.54], [1.207, 7.484, 9.749], [3.67, 3.796, 12.32], [4.944, 6.432, 7.077], [1.363, 0.512, 6.06], [7.786, 2.431, 9.569], [0.816, 2.865, 13.477], [7.773, 0.113, 8.304], [4.519, 0.61, 9.994], [8.379, 9.39, 6.134], [8.284, 5.273, 13.867], [7.14, 9.61, 7.191], [4.124, 10.233, 6.941], [3.674, 7.267, 7.712], [6.335, 3.419, 11.656], [10.28, 2.947, 6.541], [2.731, 6.857, 10.288], [0.902, 1.289, 13.694], [3.811, 0.28, 12.818], [7.768, 2.855, 11.137], [2.767, 7.399, 11.82], [0.056, 8.493, 7.597], [9.87, 8.713, 6.144], [7.796, 0.252, 15.477], [8.127, 1.648, 12.158], [4.841, 1.526, 12.854], [4.22, 9.623, 13.949], [0.017, 0.402, 12.587], [8.764, 10.335, 16.748], [9.252, 5.818, 6.594], [8.962, 2.128, 7.079], [5.272, 6.142, 11.818], [8.819, 5.371, 12.358], [9.746, 4.379, 5.95], [3.961, 7.389, 9.307], [6.796, 8.162, 7.855], [7.65, 5.815, 6.999], [4.055, 0.388, 8.434], [0.745, 3.134, 7.856], [3.682, 10.342, 11.231], [5.213, 6.707, 23.019], [7.483, 4.497, 16.619], [5.377, 0.795, 18.954], [5.019, 5.859, 18.653], [5.212, 2.823, 24.492], [7.081, 8.044, 20.317], [3.462, 4.119, 24.122], [1.821, 0.372, 19.193], [1.713, 2.824, 24.495], [6.964, 9.37, 24.12], [10.463, 0.34, 22.734], [6.962, 2.869, 22.538], [8.725, 6.952, 20.943], [5.215, 8.075, 24.49], [5.212, 0.015, 24.544], [3.305, 1.892, 18.889], [3.461, 2.868, 22.538], [0.37, 9.868, 16.483], [3.463, 9.369, 24.12], [5.167, 6.922, 16.895], [6.96, 4.119, 24.122], [1.168, 5.515, 18.934], [7.502, 1.819, 15.521], [4.968, 3.988, 17.904], [3.463, 0.341, 22.731], [1.634, 4.43, 17.321], [8.711, 6.705, 23.02], [10.466, 8.12, 22.534], [1.623, 6.85, 20.878], [6.884, 6.547, 18.964], [10.463, 9.367, 24.121], [1.893, 4.131, 20.289], [3.464, 5.592, 22.733], [1.584, 8.087, 16.613], [5.134, 1.661, 20.792], [1.712, 6.705, 23.018], [8.728, 9.446, 20.327], [0.071, 8.604, 14.778], [4.837, 4.668, 20.388], [8.713, 8.074, 24.491], [8.712, 0.016, 24.549], [0.175, 2.875, 20.423], [0.056, 9.741, 18.532], [1.764, 1.598, 20.911], [10.464, 2.867, 22.54], [8.777, 0.526, 19.071], [10.382, 8.201, 20.327], [3.637, 3.138, 20.502], [2.113, 0.193, 17.112], [5.214, 1.456, 23.02], [3.464, 8.118, 22.536], [1.712, 5.265, 24.546], [5.212, 5.265, 24.547], [6.114, 3.04, 16.446], [1.713, 1.455, 23.022], [8.714, 2.824, 24.495], [1.796, 6.669, 14.343], [5.148, 7.398, 20.764], [8.709, 5.265, 24.548], [6.961, 5.591, 22.733], [7.19, 1.739, 18.589], [6.966, 8.12, 22.535], [1.712, 8.074, 24.489], [6.965, 0.343, 22.732], [1.714, 0.015, 24.548], [3.224, 8.088, 20.43], [10.462, 4.119, 24.124], [0.114, 1.67, 18.777], [3.734, 9.688, 19.103], [10.032, 6.313, 15.953], [8.715, 1.457, 23.023], [10.46, 5.592, 22.734], [9.989, 4.424, 19.436], [6.49, 9.709, 15.394], [6.509, 9.657, 19.134], [8.929, 1.726, 20.765], [1.62, 9.387, 20.551], [4.061, 5.768, 13.577], [8.486, 9.721, 11.409], [4.718, 3.69, 15.234], [0.698, 7.986, 12.446], [2.99, 2.69, 16.673], [0.451, 1.011, 15.227], [1.337, 3.813, 11.305], [7.531, 6.552, 15.883], [7.418, 4.043, 20.192], [5.018, 1.284, 17.007], [9.807, 3.718, 15.673], [10.356, 5.91, 12.238], [3.196, 6.829, 18.797], [3.838, 8.727, 16.892]]}, "structure_after_r2SCAN": {"cell_angstrom": [10.5, 10.5, 30.0], "elements": "O O O O O O Si O O O O O Si Si O O Si O O Si O O Si Si O O O Si O Si Si O O O O O Si O O O Si O O Si Si Si O Si Si Si Si Si O O Si Si O O O O O Si O O Si O O O O O O O Hf O Hf Hf O Hf Hf Hf O Hf O O O O O O O Hf Hf O Hf Hf O O O O Hf O O O Hf O O O O Hf O O O O O Hf O O O Hf Hf Hf O Hf O O O Hf Hf O O O O O O O O O O Hf Hf O O O Hf O O O O O O La O O La La O La La Ba O Ba O O La", "tags": "1101110100001111010000111111010101100110101000101111100111111001100000012111212122221221212121112122112121121112211121111222212211221222212111221111111111111111111", "positions_angstrom": [[7.994, 6.352, 11.29], [10.435, 7.368, 18.234], [5.738, 10.232, 6.563], [6.336, 9.921, 12.531], [2.55, 5.241, 10.085], [4.449, 2.121, 10.444], [6.43, 6.566, 7.792], [8.554, 10.135, 13.827], [1.25, 0.537, 7.676], [0.655, 1.933, 5.556], [3.642, 8.702, 7.001], [6.142, 5.999, 9.313], [4.739, 2.712, 11.938], [6.446, 6.529, 10.811], [10.024, 1.287, 9.328], [6.052, 0.132, 10.118], [0.728, 7.141, 8.192], [1.886, 2.013, 9.979], [9.621, 7.134, 5.646], [8.644, 1.46, 8.531], [10.139, 5.967, 7.95], [3.02, 0.403, 5.883], [6.004, 9.02, 13.814], [0.848, 7.002, 15.266], [6.302, 8.128, 10.651], [8.856, 3.916, 11.41], [2.269, -0.02, 13.403], [8.928, 0.177, 12.348], [0.461, 9.756, 5.451], [6.808, 9.554, 11.024], [0.999, 1.764, 8.713], [6.445, 7.515, 13.876], [2.16, 6.698, 7.54], [1.224, 7.46, 9.741], [3.669, 3.817, 12.369], [4.944, 6.432, 7.077], [1.363, 0.512, 6.06], [7.736, 2.41, 9.547], [1.241, 2.522, 13.466], [7.773, 0.113, 8.304], [4.493, 0.584, 9.977], [8.379, 9.39, 6.134], [8.512, 5.299, 13.749], [7.14, 9.61, 7.191], [4.124, 10.233, 6.941], [3.674, 7.267, 7.712], [6.306, 3.158, 11.814], [10.28, 2.947, 6.541], [2.756, 6.792, 10.244], [0.961, 0.959, 13.527], [3.769, -0.018, 12.755], [7.729, 2.778, 11.131], [2.838, 7.338, 11.757], [0.056, 8.493, 7.597], [9.87, 8.713, 6.144], [7.848, 0.205, 15.185], [8.275, 1.578, 12.064], [4.485, 1.416, 12.987], [4.341, 9.26, 13.772], [0.056, 0.234, 12.332], [8.716, 10.263, 16.498], [9.252, 5.818, 6.594], [8.962, 2.128, 7.079], [5.4, 5.903, 11.794], [8.906, 5.363, 12.194], [9.746, 4.379, 5.95], [3.961, 7.389, 9.307], [6.796, 8.162, 7.855], [7.65, 5.815, 6.999], [4.055, 0.388, 8.434], [0.745, 3.134, 7.856], [3.703, 10.197, 11.151], [5.192, 6.994, 22.449], [7.615, 4.528, 16.422], [5.312, 1.036, 18.457], [4.927, 5.946, 17.839], [5.192, 3.11, 23.922], [7.059, 8.253, 19.771], [3.442, 4.406, 23.552], [1.811, 0.633, 18.688], [1.692, 3.111, 23.924], [6.943, 9.657, 23.55], [10.442, 0.627, 22.164], [6.942, 3.156, 21.968], [8.653, 7.125, 20.343], [5.194, 8.362, 23.92], [5.192, 0.302, 23.974], [3.292, 2.076, 18.334], [3.44, 3.155, 21.967], [0.303, 9.67, 16.245], [3.442, 9.657, 23.55], [4.833, 6.791, 15.999], [6.94, 4.406, 23.552], [1.138, 5.775, 18.31], [7.666, 1.788, 15.135], [5.046, 3.954, 17.438], [3.442, 0.628, 22.16], [2.058, 4.623, 16.895], [8.69, 6.992, 22.45], [10.446, 8.407, 21.963], [1.607, 7.096, 20.281], [6.674, 6.896, 18.212], [10.442, 9.654, 23.551], [1.813, 4.42, 19.728], [3.443, 5.879, 22.163], [1.667, 8.039, 16.273], [5.106, 1.992, 20.246], [1.692, 6.992, 22.448], [8.697, 9.645, 19.983], [-0.202, 8.194, 14.702], [4.73, 4.99, 19.731], [8.692, 8.361, 23.921], [8.692, 0.303, 23.979], [0.145, 3.126, 19.8], [-0.018, 9.99, 18.251], [1.731, 1.894, 20.354], [10.443, 3.154, 21.97], [8.606, 0.62, 18.64], [10.406, 8.478, 19.817], [3.578, 3.43, 19.904], [2.08, 0.112, 16.685], [5.193, 1.743, 22.449], [3.443, 8.406, 21.965], [1.692, 5.552, 23.975], [5.192, 5.552, 23.976], [6.332, 3.047, 16.091], [1.692, 1.742, 22.452], [8.693, 3.112, 23.925], [1.848, 6.58, 14.087], [5.185, 7.679, 20.324], [8.688, 5.552, 23.978], [6.941, 5.878, 22.162], [7.15, 1.991, 17.994], [6.946, 8.407, 21.964], [1.692, 8.361, 23.919], [6.944, 0.63, 22.162], [1.693, 0.302, 23.977], [3.281, 8.301, 19.88], [10.441, 4.406, 23.554], [0.197, 1.94, 18.156], [3.909, 9.895, 18.64], [10.395, 5.927, 15.978], [8.694, 1.744, 22.453], [10.44, 5.879, 22.164], [9.991, 4.609, 18.651], [6.464, 9.785, 15.206], [6.655, 10.012, 18.686], [8.9, 1.99, 20.175], [1.701, 9.626, 20.009], [4.308, 5.858, 13.661], [8.451, 9.64, 11.178], [4.994, 3.767, 14.823], [0.748, 7.935, 12.288], [3.164, 2.833, 16.002], [0.232, 0.698, 14.941], [1.467, 3.799, 11.342], [7.963, 6.584, 15.59], [7.357, 4.331, 19.59], [5.011, 1.343, 16.48], [9.959, 3.408, 15.833], [10.458, 5.81, 11.998], [3.285, 7.098, 18.234], [3.857, 8.946, 16.404]]}, "run_times": ["melt and quench of 2 cells with the learned potential PET-MAD, 64 runs (163 atoms): 2,052 to 6,384 s each on 4 vCPUs (AMD EPYC, Intel Xeon).", "r²SCAN relaxation, 128 runs (163 atoms): 150 to 1,364 s each on 16 vCPUs (AMD EPYC, Intel Xeon).", "HSE06 single point, 4 runs (163 atoms): 572 to 714 s each on 16 vCPUs (AMD EPYC)."]}